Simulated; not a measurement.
{"formula": "Sc2VRu5B2", "space_group": "P4/mbm", "property": "electric field gradients and quadrupole couplings", "method": {"name": "r²SCAN", "program": "dft", "known_error": "In our tests on 74 crystals, 83 quadrupole couplings of various elements lay typically 10% from the measured ones, and within 25% four times in five, though small ones can be far off."}, "notes": ["The gradients are for atoms at rest. Vzz is the tensor's principal value of largest size. A coupling is the size of eQVzz/h, for the isotope's tabulated quadrupole moment Q (Stone, IAEA, INDC(NDS)-0833, 2021). A site's number counts its element's sites in the structure's order."], "caution": "Some of these results are doubtful; see the notes after them.", "structure": {"cell": {"a": 9.302, "c": 3.001}, "sites": [["Sc", "4g", 0.1741, 0.6741, 0], ["V", "2a", 0, 0, 0], ["Ru", "2c", 0, 0.5, 0.5], ["Ru", "8j", 0.071, 0.2115, 0.5], ["B", "4g", 0.3763, 0.8763, 0]], "relaxed_in": "r²SCAN", "starting_structure": "a calculated one from the Alexandria database"}, "values": {"sites": {"Sc": {"Vzz_1e21_V_per_m2": 2.64, "asymmetry": 0.77, "isotope": "45Sc", "quadrupole_coupling_size_MHz": 14.0, "highest_NQR_line_MHz": 2.82}, "V": {"Vzz_1e21_V_per_m2": -1.74, "asymmetry": 0.0, "isotope": "51V", "quadrupole_coupling_size_MHz": 2.18, "highest_NQR_line_MHz": 0.468}, "Ru1": {"Vzz_1e21_V_per_m2": 8.79, "asymmetry": 0.95, "isotope": "101Ru", "quadrupole_coupling_size_MHz": 97.8, "highest_NQR_line_MHz": 26.1}, "Ru2": {"Vzz_1e21_V_per_m2": -2.88, "asymmetry": 0.09, "isotope": "101Ru", "quadrupole_coupling_size_MHz": 32.0, "highest_NQR_line_MHz": 9.58}, "B": {"Vzz_1e21_V_per_m2": 0.05, "asymmetry": 0.56, "Vzz_axis": "at right angles to c", "isotope": "11B", "quadrupole_coupling_size_MHz": 0.051, "highest_NQR_line_MHz": 0.027}}}, "ground_state": {"method": "r²SCAN", "program": "dft", "energy_above_hull_meV_per_atom": 0, "magnetic_order": "none"}, "notes_on_the_results": {"notes": ["By Löwdin's projections, B's p orbital along the axis of Vzz holds 0.88 electrons, and the two across it 0.86 each on average. These counts move charge from anions to cations, so they compare only between sites with like neighbours, and to about 0.03 electron. In our tests an imbalance of under 0.2 electron followed the gradient poorly.", "At Sc, V, Ru1 and Ru2, a coarser mesh of k-points may change the gradient by up to a quarter, or by 0.04 × 10²¹ V/m² where it is small.", "Where the asymmetry is near 1, Vzz's sign and axis say little."]}, "run_times": {"this_property": ["r²SCAN single point with electric field gradients, 2 runs (20 atoms): 15 s (352 k-points) and 19 s (700 k-points) on 16 vCPUs (AMD EPYC).", "r²SCAN single point (20 atoms, 352 k-points): 20 s on 16 vCPUs (AMD EPYC).", "Together these used 14 vCPU-minutes."]}}